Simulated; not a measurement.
{"formula": "NaMnI4", "space_group": "C2/m", "property": "Bader charges", "method": {"name": "r²SCAN+U+rVV10 (U = 1.7 eV on Mn), with Bader's analysis of the density", "program": "our DFT code", "known_error": "In our tests on over 100 crystals, our DFT code's and VASP's mean charges of an element differed by 0.01 e in the median, and by about 0.3 e at most, in perchlorates, where our DFT code's match a calculation with all the electrons."}, "notes": ["A Bader charge is not an oxidation state: in a salt it's usually smaller, and in an alloy it also counts how the atoms share the space.", "Our own script averages the atoms' charges, and gives any maximum of the density on a bond between two like atoms of a non-metal or metalloid to those atoms.", "Electrons between the atoms, as in an electride, count as an atom's unless the density has a maximum there.", "The values leave out spin–orbit coupling.", "The remaining notes are on the crystal's structure and ground state.", "r²SCAN+U+rVV10 can choose the wrong magnetic order, or give one to a crystal that really has none."], "caution": "The crystal's structure or ground state is in some doubt; see the notes after the results.", "structure": {"cell": {"a": 14.433, "b": 4.241, "c": 7.641, "beta": 116.81}, "sites": [["Na", "2a", 0, 0, 0], ["Mn", "2d", 0, 0.5, 0.5], ["I", "4i", 0.1293, 0, 0.7622], ["I", "4i", 0.3756, 0, 0.6843]], "relaxed_in": "r²SCAN+U+rVV10 (U = 1.7 eV on Mn)", "starting_structure": "a calculated one from the Alexandria database"}, "values": {"mean_charges_e": {"Na": 0.85, "Mn": 1.21, "I": -0.52}, "mean_basin_volumes_Å3": {"Na": 9.6, "Mn": 13.2, "I": 46.5}}, "ground_state": {"method": "r²SCAN+U+rVV10", "program": "our DFT code", "energy_above_hull_meV_per_atom": 108, "magnetic_order": "ferromagnetic"}, "notes_on_the_results": {"notes": ["The remaining notes are on the crystal's structure and ground state.", "The crystal comes out as a metal with its U, which suits insulators: a U favours moments, and an order of charges or orbitals that would open a gap can be missed.", "Spin–orbit coupling takes the ground state's density of states at the Fermi level from 0.41 to 0.63 per eV per atom. So large a change may come from a sharp peak, and is then unreliable."]}, "run_times": {"this_property": ["Our DFT code, r²SCAN+U+rVV10 single point with Bader charges (6 atoms, 480 k-points, spin-polarised): 53 s on 16 vCPUs (Intel Xeon)."]}}